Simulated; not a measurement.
{"formula": "Re2OBr8", "space_group": "P-1", "property": "electric field gradients and quadrupole couplings", "method": {"name": "r²SCAN+rVV10", "program": "dft", "known_error": "In our tests on 74 crystals, none a known magnet or with a U, 83 quadrupole couplings lay typically 10% from the measured ones, but small ones can be far off, and in four salts with nearly degenerate d orbitals Fe's Mössbauer splittings were mostly 1.6 to 3 times too large."}, "notes": ["The gradients are for atoms at rest. Vzz is the tensor's principal value of largest size. A coupling is the size of eQVzz/h, for the isotope's tabulated quadrupole moment Q (Stone, IAEA, INDC(NDS)-0833, 2021). A site's number counts its element's sites in the structure's order. The gradients are calculated with harder PAW data than usual, which can change the gradients at elements other than Re by about a tenth.", "Spin–orbit coupling is left out, which can move the gradients at and beside Re. In our tests it moved some heavy elements' by next to nothing, and Bi's in Bi₂Se₃ by over half.", "The gradients are those of the magnetic state, whose order, uneven filling of the orbitals or slight distortion can give a site a gradient or an asymmetry that the structure's symmetry forbids. Where it makes a site's atoms differ, the largest is given. An NQR line leaves out the hyperfine field of that order, which would split it.", "The remaining notes are on the crystal's structure and ground state.", "The ground state's two gaps alone don't show whether spin–orbit coupling has inverted the bands.", "Without a U, r²SCAN+rVV10 can turn an insulating oxide or halide with moments into a metal.", "The magnetic orders were compared without spin–orbit coupling, which is strong on Re, and can change which is lowest.", "r²SCAN+rVV10 can give a metal moments that are too large, or that the real one lacks, and can choose the wrong order."], "caution": "Some of these results are doubtful; see the notes after them.", "values": {"sites": {"Re": {"Vzz_1e21_V_per_m2": 4.77, "asymmetry": 0.29, "Vzz_axis": "at 89° to its shortest bond (to O)", "isotope": "187Re", "quadrupole_coupling_size_MHz": 224, "highest_NQR_line_MHz": 66.1}, "O": {"Vzz_1e21_V_per_m2": 3.08, "asymmetry": 0.33, "isotope": "17O", "quadrupole_coupling_size_MHz": 1.91, "highest_NQR_line_MHz": 0.561}, "Br1": {"Vzz_1e21_V_per_m2": -24.6, "asymmetry": 0.87, "isotope": "79Br", "quadrupole_coupling_size_MHz": 183, "highest_NQR_line_MHz": 103}, "Br2": {"Vzz_1e21_V_per_m2": -30.7, "asymmetry": 0.36, "isotope": "79Br", "quadrupole_coupling_size_MHz": 229, "highest_NQR_line_MHz": 117}, "Br3": {"Vzz_1e21_V_per_m2": 24.7, "asymmetry": 0.91, "isotope": "79Br", "quadrupole_coupling_size_MHz": 184, "highest_NQR_line_MHz": 104}, "Br4": {"Vzz_1e21_V_per_m2": 39.3, "asymmetry": 0.05, "isotope": "79Br", "quadrupole_coupling_size_MHz": 293, "highest_NQR_line_MHz": 147}}}, "structure": {"cell": {"a": 6.713, "b": 6.866, "c": 7.303, "alpha": 74.03, "beta": 73.9, "gamma": 84.94}, "sites": [["Re", "2i", 0.0877, 0.2614, 0.9067], ["O", "1a", 0, 0, 0], ["Br", "2i", 0.1706, 0.6541, 0.2803], ["Br", "2i", 0.1911, 0.6356, 0.802], ["Br", "2i", 0.3203, 0.184, 0.1212], ["Br", "2i", 0.3563, 0.2076, 0.6222]], "relaxed_in": "r²SCAN+rVV10", "starting_structure": "a calculated one from the Alexandria database"}, "ground_state": {"method": "r²SCAN+rVV10", "program": "dft", "energy_above_hull_meV_per_atom": 28, "magnetic_order": "antiferromagnetic"}, "notes_on_the_results": {"notes": ["By Löwdin's projections, Re's d orbitals hold 5.33 electrons, and dxy + dx²−y² − (dxz + dyz)/2 − dz² is +0.08, with z along the axis of Vzz. These counts move charge from anions to cations, so they compare only between sites with like neighbours, and to about 0.03 electron. A positive imbalance makes Vzz more positive, but uneven p orbitals, which aren't counted, often outweigh it.", "At O, Br1, Br2, Br3 and Br4, a coarser mesh of k-points may change the gradient by up to a quarter, or by 0.04 × 10²¹ V/m² where it is small.", "Where the asymmetry is near 1, Vzz's sign and axis say little.", "The remaining notes are on the crystal's structure and ground state.", "The crystal's relaxation began in space group C2/m with 11 atoms in the primitive cell, and didn't keep that symmetry.", "The pattern of the opposed spins is in doubt, since the order that was lowest in rougher runs seems to lack a change of structure by which the ground state gained."]}, "run_times": {"this_property": ["r²SCAN+rVV10 single point with electric field gradients, 2 runs (22 atoms, spin-polarised, 800 eV cutoff): 6.6 min (168 k-points) and 17 min (384 k-points) on 32 vCPUs (Intel Xeon).", "r²SCAN+rVV10 single point (22 atoms, 144 k-points, spin-polarised): 4.1 min on 16 vCPUs (Intel Xeon).", "Together these used 14 vCPU-hours."]}}